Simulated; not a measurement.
{"formula": "ZrFeAl", "space_group": "Amm2", "property": "relaxed structure and formation energy", "method": {"name": "r²SCAN", "program": "dft", "known_error": "On magnetic metals in our tests, it missed measured formation enthalpies by 0.08 eV per atom and volumes by 2% on average. Its competing phases and elements may have used any of our builds. Put on one zero, their energies agreed within 0.13 meV per atom in nine of ten, but about one magnetic run in fifty ended in another state."}, "notes": ["A learned potential took the relaxation's first steps, and DFT finished it. No distortion of lower symmetry was looked for, except any that an order of spins or orbitals brings, so the crystal may be unstable against one.", "The hull is built from a list of measured and predicted phases of these elements, in the same method. Most of those were relaxed by a learned potential and then loosely by DFT, which in a few left the potential's cell as it was.", "In our tests the cohesive energies of 22 transition metals missed by 0.4 eV per atom on average, and a compound carries its elements' errors in proportion.", "The states at the Fermi level are averaged over about 0.1 eV.", "A label such as Zr1 counts that element's sites, in the structure's order.", "The formation energy is relative to ω-Zr (lower in r²SCAN than its usual form), ferromagnetic bcc Fe and fcc Al.", "The relaxed crystal is itself among the listed phases, one from the Materials Project.", "r²SCAN puts the magnetic metals Cr, Fe and Co too low in energy beside many of their compounds, so one that has been made can seem unstable, most of all where that element is among its competing phases. In our tests, the formation energies of CoSb, Co₂P, Zr₂Co, HfCo₂, FeGe, FeSi and Cr₃Si lay about 0.1 to 0.2 eV per atom above measured ones, but those of Pt's alloys with Cr or Fe (CrPt₃, FePt, FePt₃ and Fe₃Pt) lay about as far below.", "r²SCAN can give a metal moments that are too large, or that the real one lacks, and can choose the wrong order."], "caution": "Some of these results are doubtful; see the notes after them.", "structure": {"cell": {"a": 8.466, "b": 5.165, "c": 8.872}, "sites": [["Zr", "4c", 0.1802, 0, 0], ["Zr", "4c", 0.3055, 0, 0.3339], ["Fe", "2a", 0, 0, 0.4983], ["Fe", "2b", 0.5, 0, 0.834], ["Fe", "4d", 0, 0.2403, 0.2557], ["Al", "4c", 0.2419, 0, 0.6733], ["Al", "4e", 0.5, 0.2451, 0.078]], "relaxed_in": "r²SCAN", "before_relaxation": {"source": "a calculated one from the Materials Project", "space_group": "Amm2", "cell": {"a": 8.321, "b": 5.197, "c": 8.842}, "sites": [["Zr", "4c", 0.1761, 0, 0], ["Zr", "4c", 0.2994, 0, 0.3363], ["Fe", "2a", 0, 0, 0.5], ["Fe", "2b", 0.5, 0, 0.8368], ["Fe", "4d", 0, 0.2327, 0.2625], ["Al", "4c", 0.2355, 0, 0.6757], ["Al", "4e", 0.5, 0.245, 0.082]]}}, "values": {"formation_energy_eV_per_atom": -0.4, "energy_above_hull_meV_per_atom": 9, "cohesive_energy_eV_per_atom": 5.05, "band_gap_eV": 0.0, "states_at_fermi_level_per_eV_per_atom": 0.64, "unenhanced_sommerfeld_coefficient_mJ_per_K2_per_mol_of_atoms": 1.51, "density_g_per_cm3": 5.96, "volume_Å3_per_atom": 16.16, "magnetic_order": "ferrimagnetic", "kind_of_order_is_decided_in_this_method": false, "net_moment_μB_per_formula_unit": 0.49, "dimensions_of_bonding": 3, "is_polar": true, "nearest_neighbours_Å": {"Fe–Fe": 2.48, "Fe–Al": 2.51, "Zr–Al": 2.94, "Zr–Fe": 2.95}, "neighbours": {"Zr1": "5 Al (1 at 2.94, 2 at 3.05 and 2 at 3.07 Å), 7 Fe (2 at 2.97, 4 at 3.00 and 1 at 3.08 Å) and 4 Zr (1 at 3.05, 1 at 3.15 and 2 at 3.16 Å)", "Zr2": "5 Fe (2 at 2.95, 1 at 2.97 and 2 at 3.06 Å), 7 Al at 3.00 to 3.08 Å and 4 Zr (1 at 3.15, 2 at 3.16 and 1 at 3.29 Å)", "Fe1 and Fe3": "4 Fe at 2.48 to 2.68 Å, 2 Al at 2.56 to 2.57 Å and 6 Zr at 2.95 to 3.00 Å [icosahedron]", "Fe2": "6 Al (2 at 2.51, 2 at 2.61 and 2 at 2.62 Å) and 6 Zr (4 at 3.06 and 2 at 3.08 Å) [icosahedron]", "Al1": "4 Fe (2 at 2.56, 1 at 2.57 and 1 at 2.61 Å), 2 Al at 2.69 Å and 6 Zr at 2.94 to 3.06 Å [icosahedron]", "Al2": "2 Fe at 2.51 and 2.62 Å, 4 Al (1 at 2.53, 1 at 2.63 and 2 at 2.69 Å) and 6 Zr (2 at 3.02, 2 at 3.07 and 2 at 3.08 Å) [icosahedron]"}, "lowest_mixture_of_other_formulas": [{"formula": "Zr2FeAl3", "space_group": "P6_3/mmc", "share_of_atoms": 0.5, "formation_energy_eV_per_atom": -0.508, "structure_is_from": "Alexandria"}, {"formula": "Zr2Fe3Al", "space_group": "P6_3/mmc", "share_of_atoms": 0.5, "formation_energy_eV_per_atom": -0.31, "structure_is_from": "the Materials Project"}], "energy_above_that_mixture_meV_per_atom": 9}, "notes_on_the_results": {"notes": ["Learned potentials relaxed some other structures of this formula and put them higher, and DFT didn't calculate them. The nearest is in space group P-62m, and is estimated to lie about 120 meV per atom higher.", "The magnetic order is undecided, since the lowest states are too close to rank with confidence."]}, "run_times": {"relaxation_and_ground_state": ["The learned potential PET-OMat, first guess at the structure, which DFT may not use (12 atoms): 8 s on 4 vCPUs (AMD EPYC).", "r²SCAN single point, 2 runs (12 atoms, spin-polarised): 24 s (48 k-points) and 75 s (256 k-points, light settings) on 4 vCPUs (Intel Xeon 6975P-C).", "r²SCAN relaxation (12 atoms, 216 k-points, spin-polarised, 6 steps): 52 s on 4 vCPUs (AMD EPYC 9R45).", "r²SCAN relaxation, 3 runs (spin-polarised, 5 steps): from 16 s (12 atoms, 180 k-points) to 53 s (24 atoms, 120 k-points) on 16 vCPUs (AMD EPYC), summing to 92 s.", "r²SCAN single point, 10 runs: from 15 s (12 atoms, 256 k-points, light settings) to 2.4 min (12 atoms, 256 k-points, spin-polarised, light settings) on 4 vCPUs, summing to 13 min.", "r²SCAN single point, 8 runs (spin-polarised, light settings): from 22 s to 43 s (both of those: 24 atoms, 128 k-points) on 16 vCPUs, summing to 3.8 min.", "r²SCAN single point, 3 runs (24 atoms, spin-polarised): from 4 s (128 k-points, light settings) to 6 s (256 k-points) on one H100 GPU, summing to 14 s.", "r²SCAN single point with band energies (12 atoms, 512 k-points, bands at 193 k-points, spin-polarised): 3.1 min on 4 vCPUs (Intel Xeon Platinum 8488C).", "Together these used 2.7 vCPU-hours and 14 s of an H100."]}}